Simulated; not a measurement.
{"formula": "Pd(NO3)2", "space_group": "P2_1/c", "property": "orbital make-up of the electronic states", "method": {"name": "r²SCAN+rVV10, with Löwdin's projections of the states", "program": "our DFT code", "known_error": "In our tests on 61 crystals, our DFT code and VASP agreed within 0.05 eV on a centre and 1 point on a share nine times in ten, but another choice of orbitals often changes a share by 10 to 60% of itself, and typically moves a centre by 0.1 eV, or by 0.3 for an early metal's d and 0.7 for a metal's p."}, "notes": ["Our DFT code projects the states on free atoms' orbitals, made orthogonal by Löwdin's method, and our own script averages over energy, so counts and shares are approximate.", "A shell's centre is the mean energy of the middle 80% of its filled states, over all its element's atoms, and its marks are the means around their 10% and 90% points. Its count includes its share of the bonds, so a formally empty shell has one too.", "What a shell has below the lowest energy that is counted, as in the 2s bands of N, O and F, is left out, so its count can be short.", "Energies are from the valence-band top, and states are counted down to −12 eV. A shell may have gaps between its marks, so its centre is a mean and needn't be a level. Weight in a distant band can pull a mark far out, and the centre too.", "The shares of the highest filled and the lowest empty state are means over any states that are degenerate with them. Those within 0.3 eV can differ, since a flatter band nearby can outweigh that state.", "The rest of the states lies in shells that aren't named, such as most elements' outer s, or in no orbital, as between the atoms. Most metals' empty p shells aren't projected on, so their neighbours' counts and shares take in part of that weight.", "The remaining notes are on the crystal's structure and ground state.", "In our tests on compounds of Rh, Ir, Pd, Pt or Au with oxygen or a halogen, the gap in r²SCAN+rVV10 was typically 30 to 50% narrower than HSE06's, which may itself be too wide."], "values": {"filled_shells": {"Pd 4d": {"electrons_per_atom": 8.6, "centre_eV": -1.75, "lower_mark_eV": -5.5, "upper_mark_eV": -0.4}, "N 2p": {"electrons_per_atom": 1.8, "centre_eV": -9.02, "lower_mark_eV": -9.7, "upper_mark_eV": -7.6}, "O 2p": {"electrons_per_atom": 4.4, "centre_eV": -4.67, "lower_mark_eV": -9.8, "upper_mark_eV": -1.8}}, "shares_within_0.3_eV_of_the_valence_band_top_percent": {"Pd 4d": 66, "O 2p": 27, "the rest": 7}, "shares_within_0.3_eV_of_the_conduction_band_bottom_percent": {"Pd 4d": 55, "O 2p": 37, "N 2p": 1, "the rest": 7}, "shares_of_the_highest_filled_state_percent": {"Pd 4d": 62, "O 2p": 29, "the rest": 8}, "shares_of_the_lowest_empty_state_percent": {"Pd 4d": 59, "O 2p": 33, "N 2p": 1, "the rest": 7}}, "structure": {"cell": {"a": 4.61, "b": 5.93, "c": 8.138, "beta": 108.52}, "sites": [["Pd", "2a", 0, 0, 0], ["N", "4e", 0.2938, 0.1848, 0.3279], ["O", "4e", 0.031, 0.1935, 0.2099], ["O", "4e", 0.3315, 0.1919, 0.9614], ["O", "4e", 0.5014, 0.0684, 0.3171]], "relaxed_in": "r²SCAN+rVV10", "starting_structure": "a calculated one from the Materials Project"}, "ground_state": {"method": "r²SCAN+rVV10", "program": "our DFT code", "energy_above_hull_meV_per_atom": 0, "magnetic_order": "none"}, "run_times": {"this_property": ["Our DFT code, r²SCAN+rVV10 single point with density of states (18 atoms, 120 k-points, 910-point k-mesh for the density of states): 18 s on 16 vCPUs (AMD EPYC)."]}}